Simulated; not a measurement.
{"material": "amorphous SiO₂/largely crystalline HfO₂ with an oxide layer of 75% Nb and 25% Zr", "family": "dipole layers between amorphous silica and largely crystalline hafnia", "design": {"dopant": "Nb", "codopant": "Zr", "share": 25}, "added_cations_1e14_per_cm2": {"Nb": 5.44, "Zr": 1.81}, "method": "Learned potentials made this structure. NEP89 quenched the two films, and PET-MAD relaxed them, and then, with every mass set to 25 u, melted the middle of the stack at 5000 K, held it at 3200 K for 4.5 ps, cooled it to 1400 K in 9 ps and then to 100 K, and relaxed it. r²SCAN at 500 eV (PAW, Γ point, dipole correction) then relaxed it for up to 12 steps, towards 0.12 eV/Å. Atoms tagged 0 stayed where the potentials put them, and those tagged 2 moved as one body. The undoped stacks' and crystalline oxides' values were calculated beforehand in the DFT code, with the same PAW files. A threshold shift is the vacuum step of a blank, which is the same stack with a layer of HfO₂, less this stack's.", "check_against_measurements": "This method missed its check: for six elements, differences between mean shifts were 0.32 V off, where 0.25 was allowed and predicting no change gives 0.44. That supports a large change's direction, and not its size. The other quantities are unchecked. No measured shift was compared for Nb. No measured shift was compared for Zr.", "limits": "There is no silicon channel, gate metal or fixed charge, and the layer was put at the interface by hand. The potentials have no explicit long-range electrostatics. PET-MAD's energies favour large dipoles more than r²SCAN's do, so it probably exaggerates differences between layers. The slab's free faces can set its gap. The melt's height is fixed by an assumed volume for each oxide, which the added thickness mostly repeats.", "note": "This is one small glass. Its step scatters from glass to glass by 0.6 to 1.2 V, depending on the layer, so only the mean of many is a prediction. A state's shares are as the DFT code divides it among the atoms, and another division would give other shares.", "zero_of_the_shifts": "The blank only adds HfO₂ to HfO₂, which should shift nothing, yet its vacuum step lies 0.26 ± 0.05 V from that of the stack with no layer, for an unknown cause. So the zero of these shifts is unsure by about that much, and those from the blank were mostly more negative than the measured ones. This layer's mean shift is negative from the blank and positive from the stack with no layer, so the calculation doesn't show which way it moves a threshold.", "threshold_shift_of_all_cells_V": {"mean": -0.156, "standard_error": 0.06, "cells": 126, "mean_from_the_stack_with_no_layer": 0.112}, "r2SCAN": {"vacuum_step_hafnia_less_silica_eV": -1.313, "slab_gap_eV": 3.091, "highest_filled_state_shares": {"Si": 0.0, "O": 0.94, "Hf": 0.06, "Nb": 0.0, "Zr": 0.0}, "lowest_empty_state_shares": {"Si": 0.0, "O": 0.31, "Hf": 0.04, "Nb": 0.65, "Zr": 0.0}, "threshold_shift_V": -0.604, "largest_force_left_eV_per_angstrom": 0.11, "dopants": {"Nb": {"effective_coordination_number": 4.91, "oxygen_bond_angstrom": 1.947, "share_of_its_oxygens_on_Si": 0.23, "share_of_its_oxygens_on_Hf": 0.54}, "Zr": {"effective_coordination_number": 5.13, "oxygen_bond_angstrom": 2.096, "share_of_its_oxygens_on_Si": 0.0, "share_of_its_oxygens_on_Hf": 0.73}}, "Si_O_Si_bridges": 45, "oxygens_on_one_Si": 6, "O_O_bonds": 0}, "structure_from_the_learned_potentials": {"cell_angstrom": [10.5, 10.5, 29.0], "elements": "Si Si O O Si O Si O O O O O Si O O O Si O O O O Si O O Si O O O O O Si O O O O O O Si O O Si O O O Si O O O O O O Si O Si O O O Si O Si Si O Si Si Si Si Si O Si O Si O O O O Hf O Hf O O Hf O O Hf Hf Hf O Hf Hf O Hf O O O O O O O O Hf Hf O O O Hf Hf O Hf O O O O O Hf O O Hf Hf O O O Hf O O O O O Hf O O O Hf Hf O O O O Hf Hf Hf O O O O O O Nb O O Nb O O O Nb O O O Zr Nb O Zr O O O O O O Nb O Nb O", "tags": "111011001010100101001111001110011000111011100111001000000111101000000110222122221111121121111222212122212212221121122211112111211122212211212121111111111111111111111111111", "positions_angstrom": [[9.414, 7.681, 13.718], [9.852, 4.478, 11.058], [9.59, 7.582, 9.711], [8.092, 8.083, 7.468], [0.187, 2.737, 8.844], [9.72, 8.25, 12.236], [3.524, 4.917, 7.493], [3.116, 3.634, 6.549], [3.588, 8.321, 10.062], [4.098, 6.416, 5.001], [4.119, 3.211, 11.096], [0.769, 2.7, 5.572], [10.402, 7.367, 11.083], [2.774, 8.664, 5.971], [2.64, 6.227, 7.134], [7.693, 1.497, 9.391], [5.498, 5.743, 5.633], [0.104, 4.156, 9.651], [1.29, 6.825, 5.045], [4.812, 10.078, 5.565], [5.707, 9.421, 9.548], [4.249, 4.687, 10.375], [1.152, 7.491, 16.895], [3.722, 0.508, 10.441], [6.309, 0.128, 5.759], [5.06, 5.32, 7.14], [6.368, 2.272, 14.902], [3.605, 5.913, 11.217], [3.366, 4.564, 9.034], [6.863, 2.955, 7.203], [2.055, 2.389, 6.528], [5.188, 2.064, 8.979], [3.205, 7.963, 12.788], [10.346, 6.828, 7.386], [1.585, 2.335, 8.086], [8.13, 5.674, 8.481], [0.312, 0.788, 12.887], [7.478, 0.881, 10.894], [6.003, 1.35, 11.397], [6.619, 6.899, 5.577], [10.149, 1.733, 11.759], [0.004, 1.666, 10.118], [7.029, 7.167, 10.388], [3.594, 10.123, 8.0], [2.75, 7.057, 5.74], [8.24, 4.678, 10.863], [5.811, 4.929, 9.978], [7.716, 9.773, 10.957], [6.418, 1.572, 5.0], [9.166, 7.465, 5.145], [8.548, 1.53, 11.883], [3.431, 10.082, 6.394], [10.021, 4.987, 5.635], [7.791, 7.989, 5.86], [2.642, 0.963, 6.03], [6.151, 4.342, 5.026], [6.517, 0.387, 7.344], [2.988, 7.44, 11.28], [1.444, 7.636, 10.883], [4.106, 9.724, 9.484], [4.712, 1.801, 10.519], [9.66, 3.036, 7.555], [7.276, 5.608, 9.92], [9.029, 7.041, 8.307], [10.364, 6.546, 5.775], [6.956, 3.012, 5.569], [6.589, 1.735, 8.23], [8.534, 3.008, 5.173], [9.867, 3.431, 5.98], [10.349, 3.345, 12.148], [6.536, 8.674, 10.755], [7.341, 9.453, 5.307], [5.954, 7.412, 23.994], [8.346, 9.161, 21.987], [3.146, 0.411, 23.941], [5.578, 3.782, 18.224], [5.625, 2.162, 22.183], [9.763, 0.408, 22.472], [5.953, 0.412, 23.994], [3.096, 9.163, 21.984], [7.768, 9.091, 16.235], [1.815, 4.164, 19.668], [1.232, 1.821, 18.934], [2.91, 2.334, 19.914], [0.192, 3.689, 18.554], [7.097, 9.161, 23.571], [1.778, 7.121, 19.528], [7.936, 2.018, 19.832], [4.512, 7.412, 22.467], [4.294, 5.648, 18.21], [2.856, 8.985, 19.905], [6.516, 9.283, 17.788], [2.474, 2.598, 14.645], [5.625, 5.661, 22.182], [3.096, 2.163, 21.985], [0.704, 0.408, 23.997], [3.096, 5.665, 21.985], [6.269, 8.948, 14.88], [8.394, 3.913, 23.946], [8.354, 5.597, 19.901], [1.849, 5.659, 23.572], [5.953, 3.913, 23.996], [0.374, 9.16, 22.184], [0.65, 0.45, 16.462], [7.098, 5.661, 23.572], [1.849, 2.159, 23.572], [9.859, 5.702, 18.417], [7.098, 2.161, 23.572], [0.704, 3.91, 24.0], [3.144, 3.912, 23.94], [5.598, 5.43, 14.362], [4.275, 7.405, 20.305], [8.346, 2.163, 21.988], [5.46, 7.53, 18.32], [1.056, 9.441, 19.158], [3.146, 7.412, 23.943], [9.761, 7.409, 22.472], [4.512, 3.913, 22.468], [3.72, 0.39, 20.173], [9.528, 3.844, 20.323], [6.911, 6.758, 19.32], [3.15, 5.648, 19.89], [0.374, 5.66, 22.185], [4.215, 2.274, 18.467], [8.265, 7.112, 16.383], [9.619, 7.345, 20.283], [0.373, 2.16, 22.187], [0.981, 3.746, 14.862], [4.297, 3.947, 20.344], [0.873, 3.968, 16.739], [0.705, 7.409, 23.997], [1.85, 9.158, 23.571], [9.761, 3.909, 22.473], [6.471, 0.757, 19.988], [8.395, 7.412, 23.947], [8.395, 0.41, 23.945], [6.671, 2.009, 17.777], [5.245, 0.418, 18.41], [4.513, 0.413, 22.469], [10.344, 0.392, 18.383], [5.624, 9.162, 22.181], [9.444, 0.648, 20.186], [8.346, 5.664, 21.987], [5.728, 6.708, 16.495], [4.079, 9.085, 18.369], [7.036, 3.956, 19.65], [4.738, 8.898, 13.789], [6.978, 4.399, 16.858], [1.301, 9.332, 14.641], [1.748, 7.64, 15.148], [4.244, 0.131, 13.784], [5.687, 8.607, 12.141], [3.715, 7.776, 15.245], [0.033, 7.607, 18.609], [2.465, 5.532, 14.981], [8.081, 6.772, 13.785], [0.207, 6.819, 14.261], [7.92, 2.594, 16.02], [7.432, 5.79, 15.374], [9.989, 2.27, 14.91], [4.394, 1.824, 15.077], [8.534, 0.479, 15.946], [4.503, 0.636, 16.511], [9.226, 9.058, 14.611], [8.658, 4.417, 15.106], [9.241, 2.269, 18.065], [4.412, 3.822, 16.26], [10.326, 0.338, 14.841], [9.444, 9.008, 17.857], [4.303, 5.581, 15.645], [10.38, 5.851, 11.65]]}, "structure_after_r2SCAN": {"cell_angstrom": [10.5, 10.5, 29.0], "elements": "Si Si O O Si O Si O O O O O Si O O O Si O O O O Si O O Si O O O O O Si O O O O O O Si O O Si O O O Si O O O O O O Si O Si O O O Si O Si Si O Si Si Si Si Si O Si O Si O O O O Hf O Hf O O Hf O O Hf Hf Hf O Hf Hf O Hf O O O O O O O O Hf Hf O O O Hf Hf O Hf O O O O O Hf O O Hf Hf O O O Hf O O O O O Hf O O O Hf Hf O O O O Hf Hf Hf O O O O O O Nb O O Nb O O O Nb O O O Zr Nb O Zr O O O O O O Nb O Nb O", "tags": "111011001010100101001111001110011000111011100111001000000111101000000110222122221111121121111222212122212212221121122211112111211122212211212121111111111111111111111111111", "positions_angstrom": [[9.474, 7.957, 13.501], [9.848, 4.572, 11.0], [9.582, 7.625, 9.68], [8.092, 8.083, 7.468], [0.2, 2.803, 8.814], [9.992, 8.483, 12.06], [3.524, 4.917, 7.493], [3.116, 3.634, 6.549], [3.676, 8.308, 10.017], [4.098, 6.416, 5.001], [4.14, 3.21, 11.106], [0.769, 2.7, 5.572], [10.495, 7.419, 10.977], [2.774, 8.664, 5.971], [2.64, 6.227, 7.134], [7.706, 1.5, 9.382], [5.498, 5.743, 5.633], [0.118, 4.241, 9.603], [1.29, 6.825, 5.045], [4.812, 10.078, 5.565], [5.758, 9.463, 9.484], [4.27, 4.685, 10.376], [1.156, 7.75, 16.618], [3.764, 0.498, 10.438], [6.309, 0.128, 5.759], [5.06, 5.32, 7.14], [6.413, 2.506, 14.555], [3.683, 5.919, 11.246], [3.37, 4.578, 9.042], [6.863, 2.955, 7.203], [2.055, 2.389, 6.528], [5.194, 2.074, 8.979], [3.11, 8.075, 12.693], [10.346, 6.828, 7.386], [1.585, 2.335, 8.086], [8.13, 5.674, 8.481], [0.475, 0.938, 12.735], [7.514, 0.9, 10.89], [6.042, 1.38, 11.39], [6.619, 6.899, 5.577], [10.186, 1.839, 11.68], [-0.001, 1.745, 10.064], [7.022, 7.187, 10.348], [3.594, 10.123, 8.0], [2.75, 7.057, 5.74], [8.235, 4.699, 10.845], [5.822, 4.915, 9.955], [7.726, 9.788, 10.976], [6.418, 1.572, 5.0], [9.166, 7.465, 5.145], [8.604, 1.555, 11.867], [3.431, 10.082, 6.394], [10.021, 4.987, 5.635], [7.791, 7.989, 5.86], [2.642, 0.963, 6.03], [6.151, 4.342, 5.026], [6.517, 0.387, 7.344], [3.035, 7.434, 11.214], [1.534, 7.458, 10.636], [4.151, 9.731, 9.462], [4.735, 1.801, 10.52], [9.66, 3.036, 7.555], [7.264, 5.625, 9.905], [9.029, 7.041, 8.307], [10.364, 6.546, 5.775], [6.956, 3.012, 5.569], [6.589, 1.735, 8.23], [8.534, 3.008, 5.173], [9.867, 3.431, 5.98], [10.375, 3.451, 12.082], [6.546, 8.701, 10.704], [7.341, 9.453, 5.307], [5.819, 7.782, 23.563], [8.211, 9.53, 21.555], [3.011, 0.781, 23.51], [5.531, 4.088, 17.83], [5.49, 2.531, 21.752], [9.628, 0.777, 22.041], [5.818, 0.782, 23.563], [2.962, 9.532, 21.553], [7.788, 9.377, 15.968], [1.746, 4.532, 19.221], [1.117, 2.176, 18.559], [2.811, 2.69, 19.48], [0.113, 4.041, 18.141], [6.963, 9.53, 23.14], [1.677, 7.482, 19.222], [7.829, 2.366, 19.426], [4.377, 7.781, 22.036], [4.16, 5.996, 17.687], [2.756, 9.353, 19.482], [6.463, 9.608, 17.46], [2.459, 2.933, 14.276], [5.49, 6.03, 21.751], [2.961, 2.532, 21.554], [0.569, 0.778, 23.566], [2.961, 6.034, 21.554], [6.27, 9.303, 14.619], [8.259, 4.282, 23.515], [8.264, 5.941, 19.482], [1.714, 6.028, 23.141], [5.818, 4.282, 23.564], [0.239, 9.53, 21.753], [0.8, 0.737, 16.18], [6.964, 6.03, 23.141], [1.714, 2.529, 23.141], [9.781, 6.042, 18.015], [6.963, 2.53, 23.141], [0.569, 4.279, 23.569], [3.01, 4.281, 23.509], [5.638, 5.772, 14.054], [4.188, 7.756, 19.857], [8.211, 2.532, 21.556], [5.375, 7.889, 17.909], [0.959, 9.799, 18.775], [3.011, 7.781, 23.512], [9.627, 7.779, 22.041], [4.378, 4.282, 22.037], [3.631, 0.753, 19.768], [9.439, 4.205, 19.906], [6.78, 7.054, 18.912], [3.077, 6.004, 19.447], [0.239, 6.029, 21.754], [4.136, 2.613, 18.059], [8.326, 7.404, 16.022], [9.497, 7.676, 19.878], [0.238, 2.529, 21.756], [0.93, 4.035, 14.46], [4.214, 4.327, 19.9], [0.822, 4.307, 16.335], [0.571, 7.779, 23.566], [1.716, 9.528, 23.14], [9.627, 4.278, 22.042], [6.37, 1.098, 19.629], [8.26, 7.781, 23.516], [8.26, 0.78, 23.514], [6.616, 2.338, 17.441], [5.167, 0.748, 18.047], [4.378, 0.782, 22.038], [10.228, 0.733, 17.973], [5.489, 9.532, 21.75], [9.332, 0.994, 19.768], [8.211, 6.033, 21.556], [5.826, 7.002, 16.159], [3.977, 9.45, 17.948], [6.945, 4.294, 19.282], [4.702, 9.147, 13.63], [7.018, 4.691, 16.505], [1.334, 9.547, 14.389], [1.785, 7.867, 14.87], [4.217, 0.375, 13.465], [5.611, 8.646, 12.023], [3.762, 8.059, 15.113], [-0.013, 7.916, 18.242], [2.525, 5.827, 14.647], [8.106, 7.104, 13.444], [0.194, 7.036, 14.102], [7.947, 2.894, 15.675], [7.463, 6.083, 15.028], [9.994, 2.5, 14.63], [4.404, 2.138, 14.682], [8.641, 0.746, 15.825], [4.504, 0.973, 16.124], [9.241, 9.361, 14.342], [8.676, 4.688, 14.717], [9.163, 2.638, 17.664], [4.466, 4.083, 15.869], [10.393, 0.575, 14.624], [9.384, 9.312, 17.512], [4.33, 5.879, 15.355], [10.327, 5.944, 11.637]]}, "run_times": ["melt and quench of 2 cells with the learned potential PET-MAD, 64 runs (171 atoms): 4,089 to 6,558 s each on 4 vCPUs (AMD EPYC).", "r²SCAN relaxation, 128 runs (171 atoms): 105 to 1,025 s each on 16 vCPUs (AMD EPYC, Intel Xeon).", "HSE06 single point, 4 runs (171 atoms): 503 to 756 s each on 16 vCPUs (AMD EPYC)."]}